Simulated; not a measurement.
{"formula": "YbCoIn5", "space_group": "P4/mmm", "property": "magnetic moments under pressure", "method": {"name": "r²SCAN, from cells of slightly less and more volume with the shape and atoms relaxed, at 0 K", "program": "dft", "known_error": "In our tests of r²SCAN on three strongly magnetic metals, the net moment's fall with pressure was within 12% of the measured one in two of them, but three times too small in YFe₂, and in 29 crystals whose d ln m/d ln V was 1 or more, another meta-GGA found no magnetic order in half, and typically differed by a factor of two in the rest."}, "notes": ["The values leave out spin–orbit coupling.", "The remaining notes are on the crystal's structure and ground state.", "r²SCAN binds trivalent Yb too weakly, by about 0.6 eV for each Yb atom beyond its usual error, and divalent YbCl₂ by 0.4, in our tests against measurement. It also puts Yb's filled 4f levels too high, which narrows the gap of a compound of divalent Yb or closes it."], "caution": "The crystal's structure or ground state is in some doubt; see the notes after the results.", "structure": {"cell": {"a": 4.561, "c": 7.413}, "sites": [["Yb", "1a", 0, 0, 0], ["Co", "1b", 0, 0, 0.5], ["In", "1c", 0.5, 0.5, 0], ["In", "4i", 0, 0.5, 0.3044]], "relaxed_in": "r²SCAN", "starting_structure": "a measured one from the Crystallography Open Database"}, "values": {"log_moment_slope_with_log_volume": 4.14, "hydrostatic_bulk_modulus_GPa": 64.5}, "ground_state": {"method": "r²SCAN", "program": "dft", "energy_above_hull_meV_per_atom": 0, "magnetic_order": "antiferromagnetic"}, "notes_on_the_results": {"notes": ["With 2% less and more volume (steps of 0.02 in ln V), and the shape and atoms relaxed, in the same magnetic order, the pressure changes by +1.36 and −1.22 GPa, which is a bulk modulus of 64.5 GPa. Each 1% of volume changes a by 0.36% and c by 0.29%.", "The integral of the spin density's size, which is 0.21 μB per atom, changes by −8.66% when squeezed and by +7.90% when stretched, so d ln m/d ln V is 4.14.", "The remaining notes are on the crystal's structure and ground state.", "Only some starts reach its moments, and DFT often gives such a metal moments that the real one lacks, so this one's may not be real.", "Spin–orbit coupling takes the ground state's density of states at the Fermi level from 0.35 to 0.50 per eV per atom."]}, "run_times": {"this_property": ["r²SCAN relaxation in a fixed cell, 5 runs (14 atoms, 288 k-points, spin-polarised): from 44 s (1 step) to 1.8 min (4 steps) on 16 vCPUs (AMD EPYC), summing to 6.0 min."]}}